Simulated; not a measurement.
{"formula": "BaPtTe", "space_group": "P6_3/mmc", "property": "lattice thermal conductivity", "of": {"temperature_K": 300}, "method": {"name": "the phonons' Boltzmann equation with three-phonon, four-phonon and isotope scattering but none by electrons, and wave-like tunnelling between branches, on forces from r²SCAN+rVV10", "program": "The DFT code, phono3py 4.13 and FourPhonon 1.3, with our own scripts for the force constants", "known_error": "In our test of r²SCAN near 300 K on 44 crystals that are bonded in three dimensions, it lay typically 13% above single crystals' measured values and 50% above polycrystals', and one in ten was off by a factor of 2. None of those was a metal or a magnet, or held hydrogen."}, "notes": ["The crystal is taken as perfectly ordered, and any mixing of its elements on one kind of site, as in a solid solution, would usually lower the conductivity, and greatly if their masses differ widely.", "The conductivity is a mean over directions, for the perfect lattice as it is at 0 K, whether or not that survives to this temperature.", "The force constants were fitted to the forces in 92 randomly displaced supercells, without the long-range forces of Born charges, which need a gap.", "The strongest bonds set the cubic forces' share, which says little of a loosely held atom.", "The carriers' medians are weighted by the heat that each mode carries, and that of the free path needn't be the product of the other two. These medians follow whichever modes still carry the heat, so more scattering can raise them.", "Branches are counted from the lowest at each wavevector.", "The phonons' mesh has 2,025 wavevectors, and a listed mode's share of the heat is that of all its equivalent wavevectors together. The modes nearest Γ also stand for the longer waves that the mesh misses, so their shares, and those of the lowest frequencies, depend on the mesh.", "Tunnelling between branches is in the conductivity, and is left out of the shares of the heat and of the medians.", "The heat capacity and the diffusivity too are the vibrations' alone.", "The supercells' electrons are smeared by 0.2 eV, which weakens any anomaly that comes from the Fermi surface.", "Wavevectors q are in the reciprocal axes of the conventional cell.", "The values leave out spin–orbit coupling."], "caution": "Some of these results are doubtful; see the notes after them.", "structure": {"cell": {"a": 4.65, "c": 9.181}, "sites": [["Ba", "2a", 0, 0, 0], ["Pt", "2c", "1/3", "2/3", 0.25], ["Te", "2d", "1/3", "2/3", 0.75]], "relaxed_in": "r²SCAN+rVV10", "starting_structure": "a calculated one from the Alexandria database"}, "values": {"conductivity_W_per_m_K": 2.2, "conductivity_by_axis_W_per_m_K": {"a": 2.4, "b": 2.4, "c": 1.9}, "isotopically_pure_conductivity_W_per_m_K": 2.2, "conductivity_in_100_nm_grains_W_per_m_K": 1.5, "conductivity_by_axis_within_one_100_nm_grain_W_per_m_K": {"a": 1.7, "b": 1.7, "c": 1.3}, "frequency_below_which_heat_is_carried_in_100_nm_grains_cm-1": {"50%": 44, "90%": 79}, "percent_of_heat_by_the_lowest_three_branches_in_100_nm_grains": 62, "lattice_thermal_diffusivity_mm2_per_s": 1.5, "isochoric_heat_capacity_MJ_per_m3_K": 1.42, "heat_carriers": {"median_free_path_nm": 22, "median_speed_km_per_s": 1.6, "median_lifetime_ps": 14, "percent_of_heat_capacity_that_carries_half_the_heat": 1.5}, "frequency_below_which_heat_is_carried_cm-1": {"50%": 37, "90%": 70}, "percent_of_heat_by_frequency_cm-1": {"0 to 10": 6, "10 to 20": 14, "20 to 30": 22, "30 to 40": 13, "40 to 50": 17, "50 to 60": 13, "60 to 70": 6, "70 to 80": 3, "80 to 90": 2, "over 90": 5}, "percent_of_heat_by_branch": {"1": 19, "2": 26, "3": 27, "4": 7, "5": 7, "6": 4, "7 to 18": 11}, "modes_that_carry_the_most_heat": [{"branch": 3, "at": "q = (1/15, 0, 0)", "equivalent_wavevectors": 6, "frequency_cm-1": 21, "speed_km_per_s": 3.7, "lifetime_ps": 67, "percent_of_heat": 6.1}, {"branch": 3, "at": "q = (1/15, 0, 1/9)", "equivalent_wavevectors": 12, "frequency_cm-1": 24, "speed_km_per_s": 3.4, "lifetime_ps": 38, "percent_of_heat": 4.7}, {"branch": 2, "at": "q = (1/15, 0, 0)", "equivalent_wavevectors": 6, "frequency_cm-1": 10, "speed_km_per_s": 1.7, "lifetime_ps": 150, "percent_of_heat": 3.0}, {"branch": 3, "at": "q = (0, 0, 1/9)", "equivalent_wavevectors": 2, "frequency_cm-1": 12, "speed_km_per_s": 2.9, "lifetime_ps": 170, "percent_of_heat": 2.4}, {"branch": 1, "at": "q = (1/15, 0, 1/9)", "equivalent_wavevectors": 12, "frequency_cm-1": 12, "speed_km_per_s": 1.7, "lifetime_ps": 66, "percent_of_heat": 2.1}, {"branch": 2, "at": "q = (1/15, 0, 1/9)", "equivalent_wavevectors": 12, "frequency_cm-1": 13, "speed_km_per_s": 1.9, "lifetime_ps": 55, "percent_of_heat": 2.0}, {"branch": 2, "at": "q = (1/15, 0, 2/9)", "equivalent_wavevectors": 12, "frequency_cm-1": 18, "speed_km_per_s": 1.8, "lifetime_ps": 72, "percent_of_heat": 1.9}, {"branch": 2, "at": "q = (1/15, 1/15, 1/9)", "equivalent_wavevectors": 12, "frequency_cm-1": 19, "speed_km_per_s": 1.8, "lifetime_ps": 42, "percent_of_heat": 1.2}], "heat_capacity_weighted_anharmonic_linewidth_percent_of_frequency": 2.6, "cubic_forces_at_classical_thermal_displacements_percent_of_harmonic": 25, "four_phonon_percent_of_heat_carrying_phonons_scattering": 10, "tunnelling_percent_of_conductivity": 3}, "ground_state": {"method": "r²SCAN+rVV10", "program": "dft", "energy_above_hull_meV_per_atom": 122, "magnetic_order": "none"}, "notes_on_the_results": {"notes": ["In r²SCAN+rVV10 the crystal has no gap, or one of under 0.1 eV. Heat that electrons carry, which is most of a good metal's, is left out, and so is their scattering of phonons. In our test, InAs, InSb and black phosphorus, whose calculated gaps are under 0.1 eV, came within 13% of their measured conductivities. Cu, TiC and θ-TaN came within 15% of the lattice's part in published calculations that have that scattering, but W was 4 times as high. Al was about 2 to 3.5 times as high as published even without it. TiN, HfN, TaC and NbC, which were checked for their high values, were 4 to 9 times as high as published lattice parts.", "The conductivity would be 12% higher without four-phonon scattering, and 1% higher in the relaxation-time approximation.", "Our own correction for the longest sound waves, which phono3py's mesh samples poorly, gives 10% of the conductivity.", "The grains' walls are taken to scatter every phonon. The conductivity in grains includes 0.07 W/(m K) of tunnelling, which was calculated again with the walls' scattering added to the modes' widths. The values by axis within one grain include tunnelling.", "Tunnelling isn't calculated again for the mean values without four-phonon scattering and with one isotope of each element, but is held at 0.07 W/(m K).", "By the fitted force constants, the lowest optical mode at Γ is 47 cm⁻¹, moving the atoms mostly perpendicular to c, with 75% of its kinetic energy on Pt and 25% on Te; and the lowest mode of the waves that double the cell, at A, is 31 cm⁻¹, moving the atoms mostly perpendicular to c, with 52% of its kinetic energy on Pt, 26% on Te and 22% on Ba. Under 40 cm⁻¹ the fit can be off by tens of cm⁻¹, and can hide a weak instability. A mode can be low because its atoms are heavy, so these shares needn't show which atom is held most loosely.", "A separate calculation of its harmonic spectrum, by frozen waves, found no imaginary mode at its own wavevectors."]}, "run_times": {"this_property": ["Drawing of randomly displaced supercells: 1 s on 4 vCPUs (AMD EPYC).", "r²SCAN+rVV10 single point, 96 runs: from 8 s (18 atoms, 36 k-points) to 84 s (30 atoms, 36 k-points) on 16 vCPUs, summing to 35 min.", "phono3py and FourPhonon, phonon Boltzmann transport with three-phonon scattering and randomly sampled four-phonon processes, after a fit of force constants to given forces (6 atoms, 2,025 three-phonon q-points): 3.2 min on 16 vCPUs (AMD EPYC).", "Together these used 10 vCPU-hours."]}}